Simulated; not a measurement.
{"material": "amorphous Sb₃₄Ge₁₉Se₂₄Te₂₃", "family": "selector and phase-change alloys", "design": {"base": "Sb", "second": "Ge", "second_percent": 19, "third": "Te", "third_percent": 23, "fourth": "Se", "fourth_percent": 24}, "nominal_atomic_percent": {"Ge": 19.0, "Sb": 34.0, "Se": 24.0, "Te": 23.0}, "method": "A learned potential (a NEP) cooled 6 melts of about 100 atoms (starting temperature 1200 K) at 0.7 K/ps, under 0.3 GPa, and another, PET-MAD, annealed them. r²SCAN+rVV10 then relaxed each glass's atoms and volume at 0 K. The melts were cooled under a load, which was chosen to bring six trial glasses near their measured densities. So fast a quench leaves more disorder than a real glass has, and the composition may really crystallise or unmix. The cells were relaxed in r²SCAN+rVV10 at one k-point, without spin, first by VASP and then more tightly by our DFT code, which moved a cell's atoms by up to 1.17 Å. The density, the neighbours, the spectrum and HSE06's levels are our DFT code's, of the cells as it left them. The moduli, the formation energy and any dielectric constant are VASP's, of the cells as VASP had left them. A cell counts as relaxed if no force is over 0.15 eV/Å. A learned potential proposes how the ions follow a strain or a field, and directions in which it slides are pinned. That can leave one cell's modulus a fifth too high. The moduli are Voigt's averages, an upper bound. Neighbours are counted within 0.4 Å of the sum of their covalent radii but not across four-membered rings, and their means are over the atoms. The mean bond length averages each kind of bond's median. The formation energy is from the elements' crystals and molecules, whose runs had their own cutoff and k-meshes, with no correction. The electrons' responses are plain r²SCAN's. The spectrum is our DFT code's, of independent electrons on a 2×2×2 mesh, with the empty bands raised by HSE06's shift. Tauc's line is fitted where α is 100,000 to 400,000 per cm. The index is at 1550 nm, from that spectrum alone. The index leaves out the defects' absorption, below the Tauc gap or under 0.25 eV in r²SCAN. A nearly gapless cell's index can be a fifth from the others'. In plain r²SCAN the mean gap of the cells is 0.54 eV at Γ, but 0.30 eV on the spectrum's mesh, so a gap at Γ can overstate a cell's band gap.", "check_against_measurements": {"summary": "Against measurements on chalcogenide films and glasses, this method's mean error, and its root-mean-square error in a change, were: density 3% low and 4% (32 cases, and 1 with no value); Young's modulus 14% low and 20% (32 cases); index 7% high and 11% (18 cases); dielectric constant κ 4% high and 24% (8 cases, and 2 with no value); Tauc gap 22% low and 29% (27 cases). Over amorphous materials of all sorts, they were 1% high and 2% for 50 bond lengths, and 1% high and 13% for 53 coordination numbers. Between like materials the Tauc gap did no better than predicting no change. There were too few cases to judge dielectric constant κ. No formation energy or thermal conductivity was compared. The check didn't have our DFT code's relaxation, spectra and levels, so the errors with those are untested.", "properties": {"density": {"bar": "met", "least_change_taken_as_resolved": "10%"}, "Young's modulus": {"bar": "missed, with an error in a change of 20%, against a bar of 13% and 44% for predicting no change", "least_change_taken_as_resolved": "22%"}, "refractive index": {"bar": "missed, with an error in a change of 11%, against a bar of 3.5% and 22% for predicting no change", "least_change_taken_as_resolved": "13%"}, "mean bond length": {"bar": "missed, with an error in a change of 2.7% among films, against a bar of 2% and 22% for predicting no change", "least_change_taken_as_resolved": "4%"}, "mean coordination number": {"bar": "missed, with an error in a change of 13% (15% among films), against a bar of 10% and 69% for predicting no change", "least_change_taken_as_resolved": "17%"}}, "failed": {"Tauc gap, between like materials": "an error in a change of 29%, against a bar of 9% and 24% for predicting no change"}}, "density_g_per_cm3": {"mean": 5.44, "standard_error": 0.032, "cells": 6}, "youngs_modulus_gpa": null, "refractive_index": {"mean": 4.321, "standard_error": 0.092, "cells": 6}, "tauc_gap_ev": {"mean": 0.643, "standard_error": 0.061, "cells": 6}, "mean_coordination": {"mean": 2.78, "standard_error": 0.007, "cells": 6}, "mean_bond_length_angstrom": {"mean": 2.69, "standard_error": 0.004, "cells": 6}, "formation_energy_ev_per_atom": {"mean": -0.026, "standard_error": 0.003, "cells": 6}, "reuss_lower_bound_on_youngs_modulus_gpa": null, "neighbours": {"Ge": {"Ge": {"number": 0.298, "median_distance_angstrom": 2.525}, "Sb": {"number": 0.789, "median_distance_angstrom": 2.707}, "Se": {"number": 1.465, "median_distance_angstrom": 2.426}, "Te": {"number": 1.158, "median_distance_angstrom": 2.667}}, "Sb": {"Ge": {"number": 0.441, "median_distance_angstrom": 2.707}, "Sb": {"number": 1.127, "median_distance_angstrom": 2.907}, "Se": {"number": 0.681, "median_distance_angstrom": 2.637}, "Te": {"number": 0.848, "median_distance_angstrom": 2.868}}, "Se": {"Ge": {"number": 1.16, "median_distance_angstrom": 2.426}, "Sb": {"number": 0.965, "median_distance_angstrom": 2.637}}, "Te": {"Ge": {"number": 0.957, "median_distance_angstrom": 2.667}, "Sb": {"number": 1.254, "median_distance_angstrom": 2.868}}}, "spectrum": {"note": "Near and below the gap it includes the defect states that so fast a quench leaves. There one cell's transition can dominate, and so coarse a mesh can exaggerate it. Points that those lowest transitions dominate are left out.", "photon_energy_ev": [0.1, 1.1, 1.6, 2.1, 2.6, 3.1, 3.6], "epsilon_2": [0.0, 6.084, 10.688, 14.082, 16.182, 16.08, 15.153]}, "each_cells_hse06_gap_between_levels_at_gamma_ev": [1.025, 0.673, 0.769, 0.493, 0.705, 0.921], "hse06_shift_of_the_spectrum_ev": 0.277, "each_cells_refractive_index": [4.153, 4.515, 3.969, 4.314, 4.574, 4.407], "notes_on_the_results": {"why_null": "Values of youngs_modulus_gpa and reuss_lower_bound_on_youngs_modulus_gpa that aren't known to be sound are left out.", "remarks": ["Cell 1 gave no response to a field. As VASP had left it, its gap in r²SCAN is under 0.25 eV, which is too narrow for a finite field.", "Cell 3 gave no response to a field. The electrons didn't reach self-consistency.", "Cell 4 gave no response to a field. As VASP had left it, its gap in r²SCAN is under 0.25 eV, which is too narrow for a finite field.", "HSE06's highest filled and lowest empty levels at Γ may be a defect's.", "HSE06's shift is how much further apart it puts the six levels on each side of the gap, on average, than r²SCAN does.", "Tauc's line is fitted to the cells' mean r²SCAN spectrum of independent electrons, raised by HSE06's shift, where α is 100,000 to 400,000 cm⁻¹.", "The cells that have a spectrum have a mean density of 5.440 g/cm³.", "These cells' mean spectrum absorbs at the index's wavelength (α is about 30,000 cm⁻¹), so that figure is the real part."]}, "run_times": ["melt and quench on a learned NEP in LAMMPS, and an anneal on PET-MAD-S 1.6, 6 runs (100 atoms): 847 to 1,179 s each on 4 vCPUs (AMD EPYC).", "r²SCAN+rVV10 relaxation in our DFT code, 6 runs (100 atoms): 104 to 301 s each on 8 vCPUs (AMD EPYC).", "r²SCAN optical spectrum and HSE06 levels in our DFT code, 6 runs (100 atoms): 123 to 318 s each on 16 vCPUs (AMD EPYC, Intel Xeon)."]}